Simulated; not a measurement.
{"formula": "Ti4C3N", "space_group": "R-3m", "property": "orbital make-up of the electronic states", "method": {"name": "r²SCAN, with Löwdin's projections of the states", "program": "our DFT code", "known_error": "In our tests on 61 crystals, our DFT code and VASP agreed within 0.05 eV on a centre and 1 point on a share nine times in ten, but another choice of orbitals often changes a share by 10 to 60% of itself, and typically moves a centre by 0.1 eV, or by 0.3 for an early metal's d and 0.7 for a metal's p."}, "notes": ["Our DFT code projects the states on free atoms' orbitals, made orthogonal by Löwdin's method, and our own script averages over energy, so counts and shares are approximate.", "A shell's centre is the mean energy of the middle 80% of its filled states, over all its element's atoms, and its marks are the means around their 10% and 90% points. Its count includes its share of the bonds, so a formally empty shell has one too.", "What a shell has below the lowest energy that is counted, as in the 2s bands of N, O and F, is left out, so its count can be short.", "Energies are from the Fermi level, and states are counted down to −12 eV. A shell may have gaps between its marks, so its centre is a mean and needn't be a level. Weight in a distant band can pull a mark far out, and the centre too.", "Densities of states are of both spins, and are converged to about 5%, except beside narrow peaks and in dips. Those at the Fermi level are averaged over about 0.1 eV, so beside a steep edge they take in its tail.", "The rest of the states lies in shells that aren't named, such as most elements' outer s, or in no orbital, as between the atoms. Most metals' empty p shells aren't projected on, so their neighbours' counts and shares take in part of that weight."], "structure": {"cell": {"a": 3.044, "c": 29.805}, "sites": [["Ti", "6c", 0, 0, 0.1241], ["Ti", "6c", 0, 0, 0.3746], ["C", "3a", 0, 0, 0], ["C", "6c", 0, 0, 0.2487], ["N", "3b", 0, 0, 0.5]], "relaxed_in": "r²SCAN", "starting_structure": "a calculated one from the Materials Project"}, "values": {"filled_shells": {"Ti 3d": {"electrons_per_atom": 2.6, "centre_eV": -3.66, "lower_mark_eV": -8.2, "upper_mark_eV": -1.5}, "C 2p": {"electrons_per_atom": 3.4, "centre_eV": -3.49, "lower_mark_eV": -5.3, "upper_mark_eV": -1.8}, "N 2p": {"electrons_per_atom": 4.2, "centre_eV": -4.91, "lower_mark_eV": -6.3, "upper_mark_eV": -2.7}}, "states_at_the_fermi_level_per_eV_per_atom": 0.18, "mean_states_per_eV_per_atom_in_ranges_from_the_fermi_level": {"−1.5 to 0 eV": 0.14, "−0.3 to 0 eV": 0.15, "0 to 0.3 eV": 0.25, "0 to 1.5 eV": 0.41}, "shares_at_the_fermi_level_percent": {"Ti 3d": 75, "C 2p": 18, "N 2p": 5, "the rest": 2}, "states_at_the_fermi_level_per_eV_per_atom_of_its_element": {"Ti 3d": 0.27, "C 2p": 0.083, "N 2p": 0.074}}, "ground_state": {"method": "r²SCAN", "program": "our DFT code", "energy_above_hull_meV_per_atom": 6, "magnetic_order": "none"}, "notes_on_the_results": {"notes": ["Within 1.5 eV of the Fermi level the density of states, per eV and atom and averaged over about 0.1 eV, is highest (0.64) at the upper end of that range. Within 1.5 eV of the Fermi level it is lowest (0.12) at −1.20 eV."]}, "run_times": {"this_property": ["Our DFT code, r²SCAN single point with density of states (8 atoms, 13×13×13 k-mesh, 25×25×25 k-mesh for the density of states): 18 s on 16 vCPUs (AMD EPYC)."]}}